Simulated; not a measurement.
{"formula": "PrCu3Fe4O12", "space_group": "Im-3", "property": "lattice thermal conductivity", "of": {"temperature_K": 300}, "method": {"name": "the phonons' Boltzmann equation with three-phonon, four-phonon and isotope scattering but none by spins, and wave-like tunnelling between branches, on forces from r²SCAN+U", "program": "Our DFT code, phono3py 4.13 and FourPhonon 1.3, with our own scripts for the force constants and the isotopes' scattering", "known_error": "In our test of r²SCAN near 300 K on 44 crystals that are bonded in three dimensions, it lay typically 13% above single crystals' measured values and 50% above polycrystals', and one in ten was off by a factor of 2. None of those was a metal or a magnet, or held hydrogen. Our tests used an earlier version of our scripts."}, "notes": ["The conductivity is a mean over directions, for the perfect lattice as it is at 0 K, whether or not that survives to this temperature.", "The force constants were fitted to the forces in 26 randomly displaced supercells, with Born charges found by perturbation theory in our DFT code with PBEsol+U, on the crystal as relaxed in that, with a U of 3.5 eV on Fe.", "The forces are those of the antiferromagnetic state that was calculated, at 0 K. Heat that the spins carry is left out, and so is their scattering of phonons. That scattering would lower the lattice's part, above all where the spins are disordered. In our test at 300 K, MnF₂, MnO and MnTe, and NiO and Fe₂O₃ with a U, came out at 0.7 to 1.4 times their measured conductivities, but Cr₂O₃ at 3.4 times.", "The strongest bonds set the cubic forces' share, which says little of a loosely held atom.", "The carriers' medians are weighted by the heat that each mode carries, and that of the free path needn't be the product of the other two. These medians follow whichever modes still carry the heat, so more scattering can raise them.", "Branches are counted from the lowest at each wavevector.", "The phonons' mesh has 343 wavevectors, and a listed mode's share of the heat is that of all its equivalent wavevectors together. The modes nearest Γ also stand for the longer waves that the mesh misses, so their shares, and those of the lowest frequencies, depend on the mesh.", "Tunnelling between branches is in the conductivity, and is left out of the shares of the heat and of the medians.", "The crystal is taken as perfectly ordered, and any mixing of its elements on one kind of site, as in a solid solution, would usually lower the conductivity, and greatly if their masses differ widely.", "The 4f levels of Pr, which scatter phonons and hold heat in a real crystal, are left out.", "The heat capacity and the diffusivity too are the vibrations' alone.", "Wavevectors q are in the reciprocal axes of the conventional cell.", "Our tests of these vibrations against measurement had no crystal with a partly filled 4f shell in the core.", "The remaining notes are on the crystal's structure and ground state.", "The measured crystal that matches it was made under high pressure, and may be only metastable at normal pressure.", "Pr is calculated as trivalent, with its 4f electrons held in the core, so their moment and levels are left out. Its PAW file is pslibrary's, regenerated with an added f projector that was set by agreement with VASP.", "Pr's filled 4f level can really lie above the anions' bands, and narrow the gap greatly.", "In our tests on oxides, the gap in r²SCAN with a U missed measured ones by 0.5 eV on average, and was about as often too wide as too narrow.", "r²SCAN+U can choose the wrong magnetic order, or give one to a crystal that really has none."], "structure": {"cell": {"a": 7.412}, "sites": [["Pr", "2a", 0, 0, 0], ["Cu", "6b", 0, 0.5, 0.5], ["Fe", "8c", 0.25, 0.25, 0.25], ["O", "24g", 0, 0.1667, 0.312]], "relaxed_in": "r²SCAN+U (U = 2.5 eV on Fe)", "starting_structure": "a measured one from the Crystallography Open Database"}, "values": {"conductivity_W_per_m_K": 12, "isotopically_pure_conductivity_W_per_m_K": 12, "conductivity_in_100_nm_grains_W_per_m_K": 6.1, "frequency_below_which_heat_is_carried_in_100_nm_grains_cm-1": {"50%": 92, "90%": 247}, "percent_of_heat_by_the_lowest_three_branches_in_100_nm_grains": 64, "lattice_thermal_diffusivity_mm2_per_s": 3.8, "isochoric_heat_capacity_MJ_per_m3_K": 3.12, "heat_carriers": {"median_free_path_nm": 97, "median_speed_km_per_s": 3.8, "median_lifetime_ps": 26, "percent_of_heat_capacity_that_carries_half_the_heat": 0.38}, "frequency_below_which_heat_is_carried_cm-1": {"50%": 65, "90%": 193}, "percent_of_heat_by_frequency_cm-1": {"0 to 50": 23, "50 to 75": 38, "75 to 100": 14, "100 to 125": 6, "125 to 150": 2, "150 to 175": 4, "175 to 200": 3, "200 to 225": 2, "225 to 250": 2, "over 250": 5}, "percent_of_heat_by_branch": {"1": 17, "2": 42, "3": 22, "4": 1, "5": 0, "6": 1, "7 to 60": 16}, "modes_that_carry_the_most_heat": [{"branch": 2, "at": "q = (1/7, 1/7, 0)", "equivalent_wavevectors": 12, "frequency_cm-1": 37, "speed_km_per_s": 4.0, "lifetime_ps": 100, "percent_of_heat": 18.4}, {"branch": 3, "at": "q = (1/7, 1/7, 0)", "equivalent_wavevectors": 12, "frequency_cm-1": 67, "speed_km_per_s": 7.1, "lifetime_ps": 30, "percent_of_heat": 16.9}, {"branch": 2, "at": "q = (2/7, 1/7, 1/7)", "equivalent_wavevectors": 24, "frequency_cm-1": 63, "speed_km_per_s": 3.8, "lifetime_ps": 21, "percent_of_heat": 5.0}, {"branch": 2, "at": "q = (2/7, 0, 0)", "equivalent_wavevectors": 6, "frequency_cm-1": 52, "speed_km_per_s": 4.0, "lifetime_ps": 66, "percent_of_heat": 4.9}, {"branch": 1, "at": "q = (1/7, 1/7, 0)", "equivalent_wavevectors": 12, "frequency_cm-1": 37, "speed_km_per_s": 3.9, "lifetime_ps": 27, "percent_of_heat": 4.7}, {"branch": 1, "at": "q = (2/7, 0, 0)", "equivalent_wavevectors": 6, "frequency_cm-1": 51, "speed_km_per_s": 3.9, "lifetime_ps": 57, "percent_of_heat": 4.0}, {"branch": 2, "at": "q = (2/7, 2/7, 0)", "equivalent_wavevectors": 12, "frequency_cm-1": 72, "speed_km_per_s": 3.6, "lifetime_ps": 32, "percent_of_heat": 3.2}, {"branch": 1, "at": "q = (2/7, 1/7, 1/7)", "equivalent_wavevectors": 24, "frequency_cm-1": 61, "speed_km_per_s": 3.5, "lifetime_ps": 14, "percent_of_heat": 2.9}], "heat_capacity_weighted_anharmonic_linewidth_percent_of_frequency": 1.4, "cubic_forces_at_classical_thermal_displacements_percent_of_harmonic": 14, "four_phonon_percent_of_heat_carrying_phonons_scattering": 5, "tunnelling_percent_of_conductivity": 5}, "ground_state": {"method": "r²SCAN+U", "program": "our DFT code", "energy_above_hull_meV_per_atom": 0, "magnetic_order_without_4f_moments": "antiferromagnetic"}, "notes_on_the_results": {"notes": ["The isotopes' scattering is by Tamura's formula, with each atom's density of modes from our own sum over 16,666 wavevectors, in place of phono3py's widths. The Boltzmann equation's time includes two further solutions that were made as checks.", "The conductivity may not be converged, since the mesh of phonons has only 343 wavevectors.", "The conductivity would be 6% higher without four-phonon scattering, and 1% higher in the relaxation-time approximation.", "Our own correction for the longest sound waves, which phono3py's mesh samples poorly, gives 20% of the conductivity.", "The grains' walls are taken to scatter every phonon. The conductivity in grains includes 0.55 W/(m K) of tunnelling, which was calculated again with the walls' scattering added to the modes' widths.", "Tunnelling isn't calculated again for the mean values without four-phonon scattering and with one isotope of each element, but is held at 0.55 W/(m K).", "By the fitted force constants, the lowest optical mode at Γ is 115 cm⁻¹, with 63% of its kinetic energy on Pr, 20% on Fe and 12% on Cu; and the lowest mode of the waves that double the cell, at N, is 91 cm⁻¹, moving the atoms mostly across the wavevector, with 70% of its kinetic energy on Pr and 17% on Fe. A mode can be low because its atoms are heavy, so these shares needn't show which atom is held most loosely.", "A separate calculation of its harmonic spectrum, by frozen waves, found no imaginary mode at its own wavevectors."]}, "run_times": {"this_property": ["Drawing of randomly displaced supercells: 2 s on 4 vCPUs (AMD EPYC).", "Our DFT code, r²SCAN+U single point, 30 runs (spin-polarised): from 53 s (120 atoms, 6 k-points) to 6.6 min (200 atoms, 12 k-points) on 16 vCPUs, summing to 61 min.", "Our DFT code, PBEsol+U single point (40 atoms, 3×3×3 k-mesh, spin-polarised): 20 s on 4 vCPUs (AMD EPYC).", "Our DFT code, PBEsol+U single point, 2 runs (40 atoms, spin-polarised): 24 s (5×5×5 k-mesh) and 37 s (128 k-points) on 16 vCPUs (AMD EPYC).", "Our DFT code, PBEsol+U relaxation (40 atoms, 54 k-points, spin-polarised, 5 steps): 49 s on 16 vCPUs (AMD EPYC).", "Our DFT code, PBEsol+U single point with band energies, 2 runs (40 atoms, 5×5×5 k-mesh, spin-polarised): 25 s (bands at 12 k-points) and 31 s (bands at 32 k-points) on 16 vCPUs (AMD EPYC).", "Our DFT code, PBEsol+U DFPT permittivity and Born charges with their ground state (40 atoms, 5×5×5 k-mesh, 8×8×8 k-mesh for the field's response in a reduced basis, spin-polarised): 6.3 min on 32 vCPUs (AMD EPYC).", "phono3py and FourPhonon, phonon Boltzmann transport with three-phonon scattering and randomly sampled four-phonon processes, after a fit of force constants to given forces (20 atoms, 343 three-phonon q-points): 2.3 min on 16 vCPUs (AMD EPYC).", "Together these used 21 vCPU-hours."]}}